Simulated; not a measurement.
{"title": "Selective deposition: binding and first reactions of Ru(tmm)(CO)₃ [tricarbonyl(trimethylenemethane)ruthenium] on bare amorphous HfO₂", "notation": "A star marks what is bound to the surface. tmm is trimethylenemethane and CO is carbonyl.", "series": [{"series": "Selective deposition: Ru(tmm)(CO)₃ [tricarbonyl(trimethylenemethane)ruthenium] on each surface", "what_changes": "the surface"}, {"series": "Selective deposition: each precursor on bare amorphous HfO₂", "what_changes": "the precursor"}], "method": {"slab": "The slab was cut from a glass that the learned potential PET-MAD-S 1.6 quenched from the melt, and that r²SCAN+rVV10 relaxed to zero stress. Its lower part is held, and carries three split water molecules. That potential placed the water, and annealed the slab, and r²SCAN+rVV10 then chose among several forms. For this record DFT relaxed all but the 49 held atoms of the slab's 93 (Hf₂₈H₆O₅₉), in a periodic cell of 11.05 by 10.82 Å at 92° (1.19 nm²) that is 32.5 Å high.", "dft": "Plane-wave PAW DFT, with a cutoff of 540 eV (around which the plane waves fade out), the Γ point alone, Gaussian smearing of 0.01 eV and a dipole correction. Each gas is one molecule in a box, at the same cutoff. Structures were converged on r²SCAN+rVV10's own forces, to 0.03 eV/Å unless a doubt says otherwise, by our optimiser, in which a learned potential only chooses the next point. Each energy is then a single point with a search for lower electronic states, magnetic ones included. The values in HSE06-D3(BJ), optB88-vdW, rev-vdW-DF2 and ωB97M-V are such single points on r²SCAN+rVV10's structures, and not those methods' own minima or saddles.", "search_for_poses": "Poses of the whole molecule were proposed by the learned potential PET-MAD-S 1.6.0 and another learned potential, from 240 starts and by brief heating. DFT relaxed 6 of the lowest. The bound state is the lowest that stayed whole, of those and of the reactions' own starts, and a lower one may exist.", "search_for_reactions": "The sorts of reaction were chosen by rule, from the molecule's groups and the face's sites. Each was searched with the potential PET-MAD (PET-MAD-S 1.6, learned from r²SCAN without spin), with D3(BJ) added, from many docked starts at a few sites of each kind and from the lowest poses, by climbing from half-made bonds and by driving them. A second search with a learned potential proposed further paths. DFT followed the likeliest paths of the likeliest sorts, going by their tops and by how firmly their products are held. A product is its own path's, and a lower one may lie at another site. A saddle has a negative curvature in DFT, and was followed down on both sides. No barrier was searched for between the gas, the bound state and a path's own start. A lower path, or another reaction altogether, may exist.", "warnings": "The optimiser's points go through the program's interface for dynamics, which can warn of a trajectory's energy whenever the search jumps to an unrelated structure. A real change of electronic state at a given structure shows against its single point, and is then listed as a doubt.", "states": "All of these are r²SCAN+rVV10's, unless a key names another method. An atom's number is its place in the cell, and a bonded neighbour is any atom within about 1.3 times the sum of the covalent radii, which at a saddle can be a mere contact. Energies count from the surface before the step, with any arriving gas far away. An imaginary wavenumber is from DFT's curvature along a direction that the optimiser's model gave, so its size is a lower limit. A slab's gap and edges are those of the whole thin slab at its k-points, surface states and underside included, so they aren't the material's own. Where a molecule has no bound empty level, its LUMO is a state of its box. The dipole is the whole cell's, and is positive where its positive end is on top. Lists of vibrations hold the other atoms still, and so can give a smaller imaginary one. Positions are those of the molecule and the atoms that hold it, with the vacuum along +z."}, "known_errors": ["This method's transition states missed our check against measurements: r²SCAN+rVV10 put 18 of 19, mostly of small molecules on silicon and metals, lower against the gas than experiments do, and was off by 0.38 eV on average (76% of their mean size, or 3.7 decades in a rate at 250 °C), and rev-vdW-DF2 by 0.30 eV (59%). A second check judged r²SCAN+rVV10's mean errors by pass marks that we fixed beforehand. Its measurements are mostly of small molecules, and its desorptions mostly of weakly bound ones, near 200 K. The 55 free-energy barriers to desorption from metals were 22% off, mostly too high, which passes, but is no better than guessing one value for all (rev-vdW-DF2 was 30% off, mostly too low, and misses). Without Au and Ag r²SCAN+rVV10's error is 32%, which would miss. The 31 on bare oxides and graphite were 18% off, which passes (rev-vdW-DF2 was 29% off, and misses). The 20 prefactors of desorption were 1.5 decades off, mostly too high, which only just passes, but is no better than guessing one value for all. The 16 free-energy barriers to a first reaction on metals were 26% off, mostly too low, which misses (rev-vdW-DF2 was 26% off, mostly too low, and misses). The 14 free-energy barriers to a layer's decomposition on metals were 51% off, mostly too high, which misses, and is no better than guessing one value for all (rev-vdW-DF2 was 50% off, and misses). The worst was four times too high, in a perfect layer that left its fragments no free site, and 3 more layers gave no value. The 10 chances that a precursor reacts at a collision were 4.2 decades off, too high in 8, which misses, and is no better than guessing one value for all (rev-vdW-DF2 was 4.0 decades off, too high in 8, and misses). About half of those references are our estimates from the dose that saturates a face, whereas the calculation is for its best site. The 12 chances that H₂ or CH₄ reacts at a collision with a metal were 1.6 decades off, too high in 12, which passes (rev-vdW-DF2 was 1.0 decades off, too high in 10, and passes). The 43 full layers' densities were 27% off, which misses. On metals the outcome was right for 42 of 43 molecules that react on heating, and 18 of 27 that leave whole, which misses. Another 5 of its slowest cases hadn't ended. No rate was checked for a precursor of Mo, Ru or Hf, on a native oxide, or for any precursor on a layer.", "In r²SCAN+rVV10, 39 bound states moved by 0.02 eV on average (1% of the binding), and by 0.2 eV at most. The tops of 34 fastest reactions moved by 0.11 eV (11% of the barrier): four were lower by 0.1 to 0.5 eV, and three were higher, the worst by 0.8 and 1.2 eV. Once a slower reaction's top fell by 0.5 eV, which made it the fastest. Both searches share their potentials and their rules for sites, so they can miss the same path.", "Outside the rates, energies are electronic ones, extrapolated to no smearing, with no zero-point, thermal or entropy terms and no spin–orbit coupling. They hold for this slab and coverage, and the slab's size wasn't varied for this case.", "The face is one ideal slab, without steps, defects or impurities other than any that its description names, and it carries one such molecule in each cell.", "These are calculated steps on ideal slabs, and no forecast of whether or where a film grows, even where the methods agree. A rule that we built on such steps called 22 of 50 published cases of selective deposition rightly (44%), where always saying “no selectivity” gets 25."], "doubts": ["This is one patch of 1.2 nm² of one glass, whose sites differ from each other and from other patches'.", "Some of these results are doubtful; see the notes after them."], "binding": {"value": {"quantity": "adsorption energy, which is negative where it binds. With its sign turned it's the barrier to desorption, if none lies in the way of adsorption", "eV": {"r²SCAN+rVV10": -1.24, "HSE06-D3(BJ)": -1.22, "optB88-vdW": -1.11, "rev-vdW-DF2": -0.82, "ωB97M-V": -1.16}, "agreement": "The slab's 5 methods with dispersion agree on the sign, and span 0.42 eV, or 34% of r²SCAN+rVV10's value."}, "relaxed_poses_above_the_lowest_in_r²SCAN+rVV10_eV": "0.00 (it reacted), 0.08 (it reacted), 0.27, 0.30, 0.32, 0.33. These are the relaxations' own energies, before any search for a lower magnetic state.", "held_by": "1 bond between its C and the face's Hf, 1 bond between its Ru and the face's O and 1 bond between its O and the face's Hf", "shortest_distances_Å": {"its C to the face's Hf": 2.41, "its Ru to the face's O": 2.11, "its O to the face's Hf": 2.4}, "its_most_stretched_bond": "Ru–C, by 69%", "states": {"the surface alone": {"bonded_neighbours_Å": {"Hf79": "O51 1.97, O65 2.06, O75 2.07, O78 2.09, O53 2.17, O81 2.52", "O82": "Hf64 1.97, Hf74 2.01"}, "bader_charges_e": {"Hf79": 2.65, "O82": -1.26}, "gap_eV": {"r²SCAN+rVV10": 4.29, "HSE06-D3(BJ)": 5.35}, "band_edges_from_the_vacuum_eV": {"r²SCAN+rVV10": {"highest_filled": -7.09, "lowest_empty": -2.8}, "HSE06-D3(BJ)": {"highest_filled": -7.79, "lowest_empty": -2.43}}, "dipole_e_Å": -0.37}, "the free molecule": {"bonded_neighbours_Å": {"Ru94": "C107 1.91, C105 1.91, C109 1.91, C96 2.08, C95 2.24, C98 2.24, C97 2.24", "C97": "H101 1.08, H102 1.08, C96 1.43, Ru94 2.24"}, "bader_charges_e": {"Ru94": 0.9, "C97": -0.15}, "homo_lumo_gap_eV": {"r²SCAN+rVV10": 5.03, "HSE06-D3(BJ)": 5.85}}, "the bound molecule": {"bonded_neighbours_Å": {"Hf79": "O51 1.98, O75 2.03, O78 2.14, O53 2.16, O65 2.20, C97 2.41", "O82": "Hf74 2.08, Hf64 2.11, Ru94 2.11", "Ru94": "C107 1.87, C105 1.88, C109 1.95, C95 2.22, C98 2.25, O82 2.11", "C97": "H101 1.09, H102 1.10, C96 1.41, Hf79 2.41"}, "bader_charges_e": {"Hf79": 2.64, "O82": -1.28, "Ru94": 1.09, "C97": -0.33, "sum over the atoms from the gas": -0.01}, "gap_eV": {"r²SCAN+rVV10": 3.21, "HSE06-D3(BJ)": 4.03}, "dipole_e_Å": -0.06}}, "vibrations": {"method": "r²SCAN+rVV10, harmonic, with imaginary wavenumbers written as negative", "moving_atoms": "C7H6O4Ru", "zero_point_energy_less_the_reactants_eV": -0.02, "wavenumbers_per_cm": [3168, 3145, 3115, 3086, 3070, 2987, 2117, 2057, 1889, 1501, 1451, 1433, 1348, 1339, 1092, 1068, 1022, 999, 938, 901, 829, 763, 732, 650, 633, 628, 608, 600, 550, 531, 507, 495, 492, 472, 466, 450, 418, 415, 344, 328, 277, 254, 217, 194, 181, 127, 120, 99, 93, 88, 81, 59, 40, 36]}, "positions_Å": "O51 3.46 13.79 14.70; O53 -0.39 13.92 14.25; Hf64 2.32 10.16 14.79; O65 1.71 14.91 13.20; Hf74 4.68 12.07 16.25; O75 1.23 11.98 15.00; O78 0.66 15.82 15.79; Hf79 1.56 13.97 15.18; O82 3.11 10.76 16.65; Hf84 2.03 6.81 15.37; Ru94 2.74 10.20 18.65; C95 0.76 11.16 18.40; C96 1.48 12.43 18.40; C97 1.24 13.51 17.53; C98 2.60 12.35 19.30; H99 0.23 10.95 19.33; H100 0.15 10.95 17.52; H101 1.66 14.45 17.87; H102 0.18 13.58 17.25; H103 3.38 13.09 19.17; H104 2.33 12.20 20.34; C105 2.57 8.44 18.03; O106 2.62 7.34 17.63; C107 2.23 9.73 20.38; O108 1.88 9.44 21.44; C109 4.62 10.03 19.15; O110 5.66 9.92 19.61"}, "reactions": [{"sort": "a reaction in which its C bonds to the face's O", "equation": "Ru(tmm)(CO)₃ → RuC₇H₆O₃*, with new covalent bonds", "reacting_bonds": {"where_the_path's_search_began": "as in a pose that reacted while it was relaxed", "bonds_to_form": ["C109–O72"], "pairs_that_the_search_drew_together": ["O110–Hf79", "O108–Hf84"]}, "outcome": "One saddle was found on the path.", "values": [{"quantity": "barrier, from the bound molecule to the highest saddle", "eV": {"r²SCAN+rVV10": 0.32, "HSE06-D3(BJ)": 0.42, "optB88-vdW": 0.3, "rev-vdW-DF2": 0.21, "ωB97M-V": 0.38}, "agreement": "The slab's 5 methods with dispersion span 0.21 eV, or 66% of r²SCAN+rVV10's value."}, {"quantity": "energy of the highest saddle, from the reactants apart", "eV": {"r²SCAN+rVV10": -0.92, "HSE06-D3(BJ)": -0.8, "optB88-vdW": -0.81, "rev-vdW-DF2": -0.61, "ωB97M-V": -0.78}, "agreement": "The slab's 5 methods with dispersion agree on the sign, and span 0.31 eV, or 34% of r²SCAN+rVV10's value."}, {"quantity": "reaction energy with all the products on the surface, from the reactants apart", "eV": {"r²SCAN+rVV10": -1.52, "HSE06-D3(BJ)": -1.5, "optB88-vdW": -1.23, "rev-vdW-DF2": -1.08, "ωB97M-V": -1.36}, "agreement": "The slab's 5 methods with dispersion agree on the sign, and span 0.44 eV, or 29% of r²SCAN+rVV10's value."}], "states": [{"state": "the path's start", "is": "a minimum", "energy_eV": -1.13, "lengths_Å": {"C109–O72": 2.88, "O110–Hf79": 2.44, "O108–Hf84": 2.41}, "bonded_neighbours_Å": {"O72": "Hf55 1.97, Hf74 2.02", "Hf79": "O51 1.98, O65 2.07, O75 2.09, O78 2.13, O53 2.16, O110 2.44, O81 2.47", "Hf84": "O68 2.00, O83 2.05, O54 2.06, O81 2.09, O78 2.19, O108 2.41", "O108": "C107 1.16, Hf84 2.41", "C109": "O110 1.16, Ru94 1.89", "O110": "C109 1.16, Hf79 2.44"}, "bader_charges_e": {"O72": -1.31, "Hf79": 2.67, "Hf84": 2.69, "O108": -1.24, "C109": 1.02, "O110": -1.25, "sum over the atoms from the gas": 0.03}, "gap_eV": {"r²SCAN+rVV10": 3.5, "HSE06-D3(BJ)": 4.64}, "dipole_e_Å": 0.53}, {"state": "the saddle", "is": "a saddle", "energy_eV": -0.92, "lengths_Å": {"C109–O72": 2.01, "O110–Hf79": 2.3, "O108–Hf84": 2.34}, "imaginary_wavenumber_per_cm": 181, "bonded_neighbours_Å": {"O72": "Hf55 2.02, Hf74 2.07", "Hf79": "O51 1.99, O75 2.07, O65 2.09, O78 2.12, O53 2.16, O110 2.30, O81 2.57", "Hf84": "O68 2.00, O83 2.07, O81 2.07, O54 2.08, O78 2.18, O108 2.34", "O108": "C107 1.17, Hf84 2.34", "C109": "O110 1.18, Ru94 1.95", "O110": "C109 1.18, Hf79 2.30"}, "bader_charges_e": {"O72": -1.23, "Hf79": 2.68, "Hf84": 2.71, "O108": -1.26, "C109": 1.06, "O110": -1.29, "sum over the atoms from the gas": -0.13}, "gap_eV": {"r²SCAN+rVV10": 3.9, "HSE06-D3(BJ)": 4.81}, "dipole_e_Å": 0.19}, {"state": "the path's end", "is": "a minimum", "energy_eV": -1.52, "lengths_Å": {"C109–O72": 1.37, "O110–Hf79": 2.11, "O108–Hf84": 2.23}, "bonded_neighbours_Å": {"O72": "C109 1.37, Hf55 2.18, Hf74 2.22", "Hf79": "O51 2.01, O75 2.04, O110 2.11, O78 2.12, O65 2.14, O53 2.19", "Hf84": "O68 2.02, O81 2.05, O83 2.09, O54 2.10, O78 2.15, O108 2.23", "O108": "C107 1.19, Hf84 2.23", "C109": "O110 1.27, O72 1.37, Ru94 2.03", "O110": "C109 1.27, Hf79 2.11"}, "bader_charges_e": {"O72": -1.3, "Hf79": 2.7, "Hf84": 2.72, "O108": -1.29, "C109": 1.26, "O110": -1.3, "sum over the atoms from the gas": -0.18}, "gap_eV": {"r²SCAN+rVV10": 3.33, "HSE06-D3(BJ)": 4.15}, "dipole_e_Å": -0.31}], "vibrations_at_its_top": {"method": "r²SCAN+rVV10, harmonic, with imaginary wavenumbers written as negative", "moving_atoms": "C7H6O4Ru", "zero_point_energy_less_the_reactants_eV": 0.01, "wavenumbers_per_cm": [3227, 3225, 3219, 3132, 3129, 3125, 2089, 1914, 1795, 1507, 1493, 1492, 1369, 1366, 1045, 1045, 989, 965, 928, 902, 890, 828, 815, 795, 760, 594, 585, 576, 537, 518, 494, 479, 475, 462, 457, 437, 431, 413, 394, 351, 343, 235, 211, 193, 143, 117, 108, 98, 73, 68, 47, 29, 24, -150]}, "positions_Å": {"the saddle": "O51 3.78 2.90 14.64; O53 -0.09 3.13 14.20; O54 0.50 6.83 13.92; Hf55 5.11 4.23 15.74; O65 2.02 4.12 13.18; O68 3.07 8.13 14.27; O72 4.65 2.94 17.22; Hf74 4.93 1.11 16.28; O75 1.52 1.24 15.07; O78 0.89 5.00 15.81; Hf79 1.88 3.28 15.08; O81 3.41 5.30 15.45; O83 1.00 8.55 15.88; Hf84 2.01 6.82 15.35; Ru94 3.19 4.76 19.51; C95 2.79 5.75 21.49; C96 2.06 4.55 21.25; C97 2.84 3.35 21.24; C98 1.08 4.63 20.21; H99 2.28 6.70 21.40; H100 3.63 5.72 22.17; H101 2.38 2.42 20.94; H102 3.69 3.28 21.91; H103 0.58 3.73 19.89; H104 0.52 5.55 20.09; C105 5.13 4.72 19.57; O106 6.26 4.69 19.64; C107 2.94 6.19 18.35; O108 2.68 7.03 17.58; C109 2.91 3.49 18.06; O110 2.14 2.97 17.34", "the path's end": "O51 3.82 2.89 14.70; O53 -0.10 3.11 14.23; O54 0.51 6.84 13.91; Hf55 5.15 4.34 15.67; O65 2.03 4.06 13.19; O68 3.07 8.15 14.26; O72 4.60 3.03 17.32; Hf74 4.87 1.13 16.19; O75 1.50 1.19 15.05; O78 0.96 5.00 15.78; Hf79 1.88 3.20 15.14; O81 3.52 5.40 15.30; O83 1.02 8.58 15.86; Hf84 2.03 6.82 15.36; Ru94 3.29 4.72 19.39; C95 2.63 5.38 21.47; C96 2.09 4.14 21.00; C97 3.03 3.06 20.90; C98 1.17 4.23 19.91; H99 2.00 6.26 21.46; H100 3.42 5.36 22.20; H101 2.70 2.13 20.46; H102 3.84 3.00 21.62; H103 0.83 3.31 19.44; H104 0.50 5.07 19.87; C105 5.18 4.93 19.57; O106 6.31 5.06 19.71; C107 2.91 6.14 18.30; O108 2.60 6.98 17.52; C109 3.39 3.43 17.83; O110 2.41 2.96 17.18"}}, {"sort": "loss of its CO to the gas", "equation": "Ru(tmm)(CO)₃ → Ru(tmm)(CO)₂* + CO", "reacting_bonds": {"where_the_path's_search_began": "at an O atom bonded to two Hf", "bonds_to_form": ["Ru94–O82"], "bonds_to_break": ["Ru94–C109"]}, "outcome": "One saddle was found on the path.", "values": [{"quantity": "barrier, from the bound molecule to the highest saddle", "eV": {"r²SCAN+rVV10": 1.39, "HSE06-D3(BJ)": 1.45, "optB88-vdW": 1.24, "rev-vdW-DF2": 1.26, "ωB97M-V": 1.3}, "agreement": "The slab's 5 methods with dispersion span 0.21 eV, or 15% of r²SCAN+rVV10's value."}, {"quantity": "energy of the highest saddle, from the reactants apart", "eV": {"r²SCAN+rVV10": 0.14, "HSE06-D3(BJ)": 0.23, "optB88-vdW": 0.13, "rev-vdW-DF2": 0.43, "ωB97M-V": 0.15}, "agreement": "The slab's 5 methods with dispersion agree on the sign, and span 0.30 eV, or 214% of r²SCAN+rVV10's value."}, {"quantity": "reaction energy with all the products on the surface, from the reactants apart", "eV": {"r²SCAN+rVV10": -0.61, "HSE06-D3(BJ)": -0.63, "optB88-vdW": -0.51, "rev-vdW-DF2": -0.18, "ωB97M-V": -0.86}, "agreement": "The slab's 5 methods with dispersion agree on the sign, and span 0.68 eV, or 111% of r²SCAN+rVV10's value."}, {"quantity": "reaction energy with the by-product in the gas, from the reactants apart", "eV": {"r²SCAN+rVV10": -0.27, "HSE06-D3(BJ)": -0.32, "optB88-vdW": -0.19, "rev-vdW-DF2": 0.04, "ωB97M-V": -0.47}, "agreement": "The slab's 5 methods with dispersion disagree on the sign, and span 0.51 eV, or 189% of r²SCAN+rVV10's value."}, {"quantity": "desorption energy of the by-product, which includes the surface's relaxation afterwards, with no barrier searched for", "eV": {"r²SCAN+rVV10": 0.35, "HSE06-D3(BJ)": 0.31, "optB88-vdW": 0.32, "rev-vdW-DF2": 0.22, "ωB97M-V": 0.39}, "agreement": "The slab's 5 methods with dispersion agree on the sign, and span 0.17 eV, or 49% of r²SCAN+rVV10's value."}], "states": [{"state": "the saddle", "is": "a saddle", "energy_eV": 0.14, "lengths_Å": {"Ru94–O82": 2.65, "Ru94–C109": 2.48}, "angles_deg": {"C109–Ru94–O82": 51}, "imaginary_wavenumber_per_cm": 178, "bonded_neighbours_Å": {"O82": "Hf64 2.04, Hf74 2.07", "Ru94": "C105 1.83, C107 1.90, C96 2.08, C95 2.15, C97 2.25, C98 2.35, C109 2.48", "C109": "O110 1.15, Ru94 2.48"}, "bader_charges_e": {"O82": -1.26, "Ru94": 0.93, "C109": 1.15}, "gap_eV": {"r²SCAN+rVV10": 2.6, "HSE06-D3(BJ)": 3.49}, "dipole_e_Å": 0.03, "other_bonds_since_the_reactants": "Hf79–O106 and Hf84–O110 formed"}, {"state": "the path's end", "is": "a minimum", "energy_eV": -0.61, "lengths_Å": {"Ru94–O82": 2.16, "Ru94–C109": 4.04}, "bonded_neighbours_Å": {"O82": "Hf64 2.05, Hf74 2.09, Ru94 2.16", "Ru94": "C105 1.82, C107 1.90, C96 2.08, C95 2.19, C97 2.26, C98 2.30, O82 2.16", "C109": "O110 1.14"}, "bader_charges_e": {"O82": -1.26, "Ru94": 0.98, "C109": 1.25}, "gap_eV": {"r²SCAN+rVV10": 3.13, "HSE06-D3(BJ)": 4.19}, "dipole_e_Å": -0.1, "other_bonds_since_the_reactants": "Hf79–O106 and Hf84–O110 formed"}, {"state": "the surface after the step", "is": "a minimum", "lengths_Å": {"Ru94–O82": 2.13}, "bonded_neighbours_Å": {"O82": "Hf64 2.02, Hf74 2.09, Ru94 2.13", "Ru94": "C105 1.82, C107 1.89, C96 2.08, C95 2.19, C97 2.26, C98 2.28, O82 2.13"}, "bader_charges_e": {"O82": -1.26, "Ru94": 0.99}, "gap_eV": {"r²SCAN+rVV10": 3.47, "HSE06-D3(BJ)": 4.33}, "band_edges_from_the_vacuum_eV": {"r²SCAN+rVV10": {"highest_filled": -5.98, "lowest_empty": -2.51}, "HSE06-D3(BJ)": {"highest_filled": -6.5, "lowest_empty": -2.17}}, "dipole_e_Å": -0.18, "other_bonds_since_the_reactants": "Hf79–O106 formed"}]}], "rates": {"about": "Rates are by transition-state theory, from each named method's energies on r²SCAN+rVV10's structures, with a value for each temperature. The spread is the range of the methods' logarithms. rev-vdW-DF2 and optB88-vdW are close kin, so their agreement shows little. Gases are ideal, with their translation, rigid rotation, symmetry number and spin. Calculated vibrations are r²SCAN+rVV10's harmonic ones, of the whole molecule and of the surface's light atoms that it engages. A small imaginary one counts as real, and any under 50 cm⁻¹ is raised to that. Every site is taken to cover 0.2 nm², to match the calculated one, to ignore its neighbours and to trap each molecule that strikes it while it's empty. Desorption follows from that by detailed balance. “At once” marks a constant over kT/h, about 10¹³ s⁻¹, where this theory fails and no spread is given. A reaction's rate is how fast an unreacted site is converted for good, if that were its only reaction. A product can fall back until its by-product leaves, or until a further step uses it up, which is assumed to take a second. Only the time that a site spends unreacted is counted, so a rate can exceed that step's. The rate includes the wait for a molecule, so it can't exceed the collisions, and methods that all reach that limit may still differ on the barrier. Tunnelling, other conformers and a weakly bound molecule's free gliding are left out, so the spread isn't the whole error. These are single steps on an ideal face, and not rates of growth.", "celsius": [150, 250, 350, 450], "gas_pressure_Pa": 10, "log10_collisions_with_a_site_per_second": [4.2, 4.2, 4.1, 4.1], "the_whole_molecule": {"vibrations": "calculated", "entropy_of_adsorption_J_per_mol_K_at_250_C_and_1_bar": -203, "desorption": {"log10_prefactor_per_second_at_250_C": 18.6, "arrhenius_activation_energy_eV_at_250_C": {"r²SCAN+rVV10": 1.19, "rev-vdW-DF2": 0.76, "optB88-vdW": 1.05, "HSE06-D3(BJ)": 1.16, "ωB97M-V": 1.1}, "log10_rate_constant_per_second": {"r²SCAN+rVV10": [4.4, 7.1, 8.9, 10.2], "rev-vdW-DF2": [9.4, 11.2, 12.4, 13.2], "optB88-vdW": [6.0, 8.4, 10.0, 11.2], "HSE06-D3(BJ)": [4.7, 7.4, 9.1, 10.4], "ωB97M-V": [5.4, 8.0, 9.7, 10.8], "spread": [5.0, 4.1, 3.5, 3.0]}}, "log10_share_of_sites_taken_if_it_did_not_react": {"r²SCAN+rVV10": [-0.4, -3.0, -4.8, -6.1], "rev-vdW-DF2": [-5.2, -7.0, -8.2, -9.1], "optB88-vdW": [-1.8, -4.3, -5.9, -7.1], "HSE06-D3(BJ)": [-0.6, -3.2, -5.0, -6.3], "ωB97M-V": [-1.3, -3.8, -5.5, -6.7], "spread": [4.8, 4.0, 3.4, 3.0]}}, "reactions": [{"equation": "Ru(tmm)(CO)₃ → RuC₇H₆O₃*, with new covalent bonds", "note": "By r²SCAN+rVV10 at 150 °C its product mostly falls back, so its rate rests on the assumed further step, and would be higher if that is quicker.", "vibrations": "calculated", "over_its_transition_state_from_the_bound_molecule": {"log10_prefactor_per_second_at_250_C": 12.7, "arrhenius_activation_energy_eV_at_250_C": {"r²SCAN+rVV10": 0.35, "rev-vdW-DF2": 0.24, "optB88-vdW": 0.33, "HSE06-D3(BJ)": 0.45, "ωB97M-V": 0.41}, "log10_rate_constant_per_second": {"r²SCAN+rVV10": [8.5, 9.3, 9.8, 10.2], "rev-vdW-DF2": [9.8, 10.3, 10.7, 11.0], "optB88-vdW": [8.8, 9.5, 10.0, 10.4], "HSE06-D3(BJ)": [7.3, 8.4, 9.0, 9.5], "ωB97M-V": [7.8, 8.7, 9.4, 9.8], "spread": [2.5, 1.9, 1.7, 1.5]}}, "log10_reverse_rate_constant_per_second": {"r²SCAN+rVV10": [6.4, 7.8, 8.7, 9.4], "rev-vdW-DF2": [7.9, 8.9, 9.7, 10.2], "optB88-vdW": [8.5, 9.5, 10.1, 10.6], "HSE06-D3(BJ)": [5.2, 6.7, 7.8, 8.6], "ωB97M-V": [6.5, 7.8, 8.7, 9.4], "spread": [3.3, 2.8, 2.3, 2.0]}, "log10_rate_of_first_reaching_its_product_per_site_per_second": {"r²SCAN+rVV10": [4.2, 4.2, 4.1, 3.8], "rev-vdW-DF2": [4.1, 3.2, 2.5, 1.9], "optB88-vdW": [4.2, 4.1, 3.8, 3.2], "HSE06-D3(BJ)": [4.2, 4.1, 3.8, 3.2], "ωB97M-V": [4.2, 4.1, 3.7, 3.0], "spread": [0.1, 1.0, 1.6, 1.9]}, "log10_rate_per_site_per_second_if_it_were_the_only_reaction": {"r²SCAN+rVV10": [1.6, -1.5, -3.7, -5.3], "rev-vdW-DF2": [-3.3, -5.6, -7.2, -8.3], "optB88-vdW": [-1.6, -4.2, -6.0, -7.3], "HSE06-D3(BJ)": [1.6, -1.6, -3.8, -5.4], "ωB97M-V": [0.0, -2.9, -4.9, -6.3], "spread": [4.9, 4.1, 3.5, 3.0]}}, {"equation": "Ru(tmm)(CO)₃ → Ru(tmm)(CO)₂* + CO", "vibrations": "calculated", "over_its_transition_state_from_the_bound_molecule": {"log10_prefactor_per_second_at_250_C": 13.7, "arrhenius_activation_energy_eV_at_250_C": {"r²SCAN+rVV10": 1.4, "rev-vdW-DF2": 1.27, "optB88-vdW": 1.26, "HSE06-D3(BJ)": 1.47, "ωB97M-V": 1.32}, "log10_rate_constant_per_second": {"r²SCAN+rVV10": [-3.0, 0.2, 2.3, 3.9], "rev-vdW-DF2": [-1.5, 1.4, 3.4, 4.8], "optB88-vdW": [-1.3, 1.5, 3.5, 4.9], "HSE06-D3(BJ)": [-3.8, -0.4, 1.8, 3.5], "ωB97M-V": [-2.1, 1.0, 3.0, 4.5], "spread": [2.5, 1.9, 1.7, 1.4]}}, "log10_reverse_rate_constant_per_second": {"r²SCAN+rVV10": [3.5, 5.2, 6.4, 7.2], "rev-vdW-DF2": [5.2, 6.5, 7.5, 8.2], "optB88-vdW": [4.8, 6.2, 7.2, 7.9], "HSE06-D3(BJ)": [2.3, 4.2, 5.6, 6.5], "ωB97M-V": [0.5, 2.8, 4.3, 5.4], "spread": [4.7, 3.7, 3.2, 2.8]}, "desorption_of_its_by_product": {"log10_prefactor_per_second_at_250_C": 15.0, "arrhenius_activation_energy_eV_at_250_C": {"r²SCAN+rVV10": 0.26, "optB88-vdW": 0.23, "HSE06-D3(BJ)": 0.22, "ωB97M-V": 0.3}, "log10_rate_constant_per_second": {"r²SCAN+rVV10": [11.9, 12.5, 12.9, 13.2], "rev-vdW-DF2": ["at once", "at once", "at once", "at once"], "optB88-vdW": [12.2, 12.8, 13.1, "at once"], "HSE06-D3(BJ)": [12.4, 12.9, "at once", "at once"], "ωB97M-V": [11.4, 12.1, 12.5, 12.9]}}, "log10_chance_that_a_colliding_molecule_reacts_before_it_leaves": {"r²SCAN+rVV10": [-7.4, -7.0, -6.6, -6.3], "rev-vdW-DF2": [-10.9, -9.8, -9.0, -8.4], "optB88-vdW": [-7.3, -6.9, -6.6, -6.3], "HSE06-D3(BJ)": [-8.4, -7.8, -7.3, -6.9], "ωB97M-V": [-7.5, -7.0, -6.7, -6.4], "spread": [3.6, 2.9, 2.4, 2.1]}, "log10_rate_per_site_per_second_if_it_were_the_only_reaction": {"r²SCAN+rVV10": [-3.4, -2.8, -2.5, -2.2], "rev-vdW-DF2": [-6.7, -5.6, -4.8, -4.3], "optB88-vdW": [-3.1, -2.7, -2.4, -2.2], "HSE06-D3(BJ)": [-4.4, -3.6, -3.2, -2.8], "ωB97M-V": [-3.3, -2.9, -2.5, -2.3], "spread": [3.6, 2.9, 2.4, 2.1]}}]}, "notes_on_the_results": {"doubts": ["The bound molecule has a bond far longer than in the gas (Ru–C, by 69%), so it's only loosely called whole. Its binding, and the barriers that count from it, are those of a molecule that has already opened or partly come apart."]}, "run_times": ["placing of the adsorbate's starts, by geometry alone: 4 s on 4 vCPUs (AMD EPYC).", "relaxations with a learned potential, and not DFT, 2 runs (110 atoms): 2 to 33 s each on one shared H100.", "anneals by molecular dynamics, and relaxations with a learned potential, and not DFT, 3 runs (108 to 110 atoms): 35 to 56 s each on one shared H100.", "search for poses with the learned potential PET-MAD-S 1.6.0 and D3 (110 atoms): 1,441 s on 16 vCPUs (AMD EPYC).", "r²SCAN+rVV10 relaxation, with the learned potential PET-MAD choosing the steps, 12 runs (93 to 110 atoms): 77 to 304 s each on 16 vCPUs (AMD EPYC, Intel Xeon).", "r²SCAN+rVV10 single point, with a search for lower electronic states, 13 runs (93 to 110 atoms): 117 to 689 s each on 16 vCPUs (AMD EPYC, Intel Xeon).", "r²SCAN+rVV10 relaxation of a molecule in the DFT code, with the learned potential PET-MAD choosing the steps, 2 runs (2 to 17 atoms): 36 to 42 s each on 8 vCPUs (AMD EPYC, Intel Xeon).", "r²SCAN+rVV10 single point of a molecule in the DFT code, with a search for lower electronic states, 2 runs (2 to 17 atoms): 15 to 45 s each on 8 vCPUs (AMD EPYC).", "search for the step's paths with the learned potential PET-MAD and D3(BJ) (110 atoms): 7,458 s on 16 vCPUs (AMD EPYC).", "first guesses at the step's saddles with the learned potential PET-MAD and D3(BJ) (110 atoms): 442 s on 16 vCPUs (Intel Xeon).", "searches for saddles and their ends with a learned potential, and not DFT, 3 runs (110 atoms): 42 to 366 s each on one shared H100.", "turning groups about their bonds, with no energies: 4 s on 4 vCPUs (AMD EPYC).", "checks of the proposed structures with the learned potential PET-MAD and D3(BJ) (110 atoms): 310 s on 8 vCPUs (AMD EPYC).", "r²SCAN+rVV10 search for saddles and their ends in the DFT code, with the learned potential PET-MAD choosing the steps, 2 runs (110 atoms): 864 to 1,690 s each on 32 vCPUs (AMD EPYC, Intel Xeon).", "rev-vdW-DF2 single point of a molecule in the DFT code, with a search for lower electronic states, 2 runs (2 to 17 atoms): 23 to 36 s each on 8 vCPUs (AMD EPYC, Intel Xeon).", "optB88-vdW single point of a molecule in the DFT code, with a search for lower electronic states, 2 runs (2 to 17 atoms): 22 to 38 s each on 8 vCPUs (AMD EPYC, Intel Xeon).", "HSE06-D3(BJ) single point of a molecule in the DFT code, with a search for lower electronic states (17 atoms): 16 s on one H200.", "ωB97M-V single point of a molecule in the DFT code, with a search for lower electronic states (17 atoms): 24 s on one H200.", "HSE06-D3(BJ) single point of a molecule in the DFT code, with a search for lower electronic states (2 atoms): 23 s on 8 vCPUs (Intel Xeon).", "ωB97M-V single point of a molecule in the DFT code, with a search for lower electronic states (2 atoms): 56 s on 8 vCPUs (Intel Xeon).", "rev-vdW-DF2 single point, with a search for lower electronic states, 2 runs (93 to 110 atoms): 53 to 240 s each on 16 vCPUs (AMD EPYC, Intel Xeon).", "optB88-vdW single point, with a search for lower electronic states, 2 runs (93 to 110 atoms): 153 to 172 s each on 16 vCPUs (Intel Xeon).", "HSE06-D3(BJ) single point, with a search for lower electronic states, 2 runs (93 to 110 atoms): 656 to 1,395 s each on 16 vCPUs (Intel Xeon).", "ωB97M-V single point, with a search for lower electronic states, 2 runs (93 to 110 atoms): 2,058 to 5,610 s each on 16 vCPUs (AMD EPYC, Intel Xeon).", "rev-vdW-DF2 single points on 4 structures in the DFT code, with a search for lower electronic states (110 atoms): 271 s on 16 vCPUs (AMD EPYC).", "optB88-vdW single points on 4 structures in the DFT code, with a search for lower electronic states (110 atoms): 221 s on 16 vCPUs (AMD EPYC).", "HSE06-D3(BJ) single points on 4 structures in the DFT code, with a search for lower electronic states (110 atoms): 3,610 s on 16 vCPUs (Intel Xeon).", "ωB97M-V single points on 4 structures in the DFT code, with a search for lower electronic states (110 atoms): 21,017 s on 16 vCPUs (Intel Xeon).", "rev-vdW-DF2 single points on 3 structures in the DFT code, with a search for lower electronic states (110 atoms): 288 s on 16 vCPUs (Intel Xeon).", "optB88-vdW single points on 3 structures in the DFT code, with a search for lower electronic states (110 atoms): 742 s on 16 vCPUs (Intel Xeon).", "HSE06-D3(BJ) single points on 3 structures in the DFT code, with a search for lower electronic states (110 atoms): 3,119 s on 16 vCPUs (Intel Xeon).", "ωB97M-V single points on 3 structures in the DFT code, with a search for lower electronic states (110 atoms): 9,643 s on 16 vCPUs (Intel Xeon).", "r²SCAN+rVV10 force constants by finite differences in the DFT code, 14 runs (93 to 110 atoms): 83 to 3,267 s each on 16 vCPUs (AMD EPYC, Intel Xeon).", "r²SCAN+rVV10 force constants by finite differences in the DFT code, 2 runs (2 to 17 atoms): 38 to 810 s each on 8 vCPUs (AMD EPYC, Intel Xeon)."]}